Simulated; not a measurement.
{"formula": "CsPdNpSe3", "space_group": "Cmcm", "property": "electric field gradients and quadrupole couplings", "method": {"name": "r²SCAN+rVV10", "program": "dft", "known_error": "In our tests on 74 crystals, none a known magnet or with a U, 83 quadrupole couplings lay typically 10% from the measured ones, but small ones can be far off, and in four salts with nearly degenerate d orbitals Fe's Mössbauer splittings were mostly 1.6 to 3 times too large."}, "notes": ["The gradients are for atoms at rest. Vzz is the tensor's principal value of largest size. A coupling is the size of eQVzz/h, for the isotope's tabulated quadrupole moment Q (Stone, IAEA, INDC(NDS)-0833, 2021). A site's number counts its element's sites in the structure's order.", "Spin–orbit coupling is left out, which can move the gradients at and beside Np. In our tests it moved some heavy elements' by next to nothing, and Bi's in Bi₂Se₃ by over half.", "The gradients are those of the magnetic state, whose order, uneven filling of the orbitals or slight distortion can give a site a gradient or an asymmetry that the structure's symmetry forbids. Where it makes a site's atoms differ, the largest is given. An NQR line leaves out the hyperfine field of that order, which would split it.", "The remaining notes are on the crystal's structure and ground state.", "A partly filled 5f shell has several states in r²SCAN, and a calculation can end in one that is up to 0.1 eV per atom above the lowest, with another gap and another ranking of the magnetic orders.", "The ground state's moments on neptunium are the spins alone, without the orbital moments that spin–orbit coupling brings. The real moments on neptunium, and their order, may be quite different, or they may vanish.", "r²SCAN puts the filled 5f levels of neptunium too high and the empty ones too low, which can close a gap, and then makes its magnetic order unreliable.", "r²SCAN+rVV10 can give a metal moments that are too large, or that the real one lacks, and can choose the wrong order."], "caution": "Some of these results are doubtful; see the notes after them.", "structure": {"cell": {"a": 4.065, "b": 15.798, "c": 10.707}, "sites": [["Cs", "4c", 0, 0.2573, 0.25], ["Pd", "4c", 0, 0.5399, 0.25], ["Np", "4a", 0, 0, 0], ["Se", "4c", 0, 0.9459, 0.25], ["Se", "8f", 0, 0.3776, 0.5473]], "relaxed_in": "r²SCAN+rVV10", "starting_structure": "a calculated one from the Alexandria database"}, "values": {"sites": {"Cs": {"Vzz_1e21_V_per_m2": 7.35, "asymmetry": 0.21, "Vzz_axis": "along a", "isotope": "133Cs", "quadrupole_coupling_size_MHz": 0.609, "highest_NQR_line_MHz": 0.13}, "Pd": {"Vzz_1e21_V_per_m2": null}, "Np": {"Vzz_1e21_V_per_m2": null}, "Se1": {"Vzz_1e21_V_per_m2": -17.7, "asymmetry": 0.91}, "Se2": {"Vzz_1e21_V_per_m2": 11.3, "asymmetry": 0.18}}}, "ground_state": {"method": "r²SCAN+rVV10", "program": "dft", "energy_above_hull_meV_per_atom": 36, "magnetic_order": "ferrimagnetic", "kind_of_order_is_decided_in_this_method": false}, "notes_on_the_results": {"notes": ["In 10²¹ V/m², Vzz comes out as −5.23 (asymmetry 0.66) at Pd. That isn't given as a value, since it's what is left of large parts that cancel, on which our codes have disagreed.", "In 10²¹ V/m², Vzz comes out as +9.29 (asymmetry 0.87) at Np. That isn't given as a value, since the f shell may be partly filled, and this calculation can't be relied on for which of its orbitals are filled.", "At Se1 and Se2, a coarser mesh of k-points may change the gradient by up to a quarter, or by 0.04 × 10²¹ V/m² where it is small.", "Where the asymmetry is near 1, Vzz's sign and axis say little.", "The remaining notes are on the crystal's structure and ground state.", "The magnetic order is undecided, since the lowest states are too close to rank with confidence.", "The magnetic order is in doubt, since the runs that ranked the orders may have filled the orbitals differently."]}, "run_times": {"this_property": ["r²SCAN+rVV10 single point with electric field gradients, 2 runs (12 atoms, spin-polarised): 7.5 min (640 k-points) and 9.5 min (288 k-points) on 16 vCPUs (Intel Xeon)."]}}